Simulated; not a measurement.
{"step": "IrCl* → Ir* + Cl*", "covered_by": "N*, 4 in the cell, or 3.9 a nm²", "face": "Ir(111)", "about": "Part of a network of reactions for the thermal atomic layer deposition of Ir on itself. The slab was cut from the crystal at rev-vdW-DF2's lattice (a = 3.859 Å), and is 11.1 Å thick, with its lowest 67% of atoms held. In rev-vdW-DF2's tests of this slab with Cl, CO and an adatom, a finer k-mesh than the energies' moved an energy of adsorption by up to 0.02 eV (1.0%), a wider cell (where the site was the same) by 0.05 eV (2.3%), and more held layers by 0.06 eV (2.9%), where the percentages are of those energies' mean size.", "method": "Plane-wave PAW DFT in our DFT code. rev-vdW-DF2 made the structures and vibrations, from starts that learned potentials proposed, and r²SCAN+rVV10, optB88-vdW and RPBE are single points on those structures. optB88-vdW is close kin to rev-vdW-DF2, so their agreement shows little. RPBE has no dispersion, so it binds large fragments too weakly, to the slab and to each other. A star marks what is adsorbed. Energies are electronic, with no zero-point energy unless they say so. PET-MAD ran with D3 dispersion. The slab is Ir96, with its lowest 64 atoms held, in a cell of 1.03 nm² by 27.5 Å, with a dipole correction. Its k-mesh is 2×2 shifted for structures and 3×3 shifted for energies, which are extrapolated from a Gaussian smearing of 0.2 eV. Each energy had a search for lower electronic states. rev-vdW-DF2's also tested for a magnet, and the other methods have spin only where it found one. In a bond or a structure the slab's atoms are marked (s) and the layer's (l), and z is from the slab's highest atom under the layer alone. Atoms count as bonded within 1.22 times the sum of their covalent radii plus 0.1 Å, and hollows of different stacking aren't told apart. Wavenumbers are with the slab held still, so by the reduced mass the stretch of a bond to one of its atoms is too low, by up to about half where that atom is much the lighter. The layer is held still too, so the stretch of a heavy atom's bond to one of its light atoms can be several times too low. The layer's copies are spectators, and whatever the equation names is added to them. Every structure has that same count, which stay whole on the slab but are arranged anew, and its energy is taken against the layer alone, as its own search arranged it, which needn't be the lowest way. What is added can squeeze the spectators into the rest of a small cell, which can cost more than on a wide face at this coverage. Only a metal atom that is added, bare or in a complex, may bond to spectators, and not if one of its ligands is their like. Any other bond to one counts as another species, and so as another step. Whether such a layer would form, or last at a process's temperature, isn't tested here. Each reactant and product is at its lowest found, in a cell of its own with the whole layer.", "the_layer_alone_in_rev-vdW-DF2": {"copies_by_their_bonds": {"N to 3 Ir": 4}}, "search": "The learned potential PET-MAD began 18 scans and 40 guesses with the bonds half made, tried tops in 80 further arrangements of the spectators, and refined the lowest. DFT tried 3 of its lowest paths, and a lower one may exist. Moves between sites, of the spectators too, are taken to be faster than the step.", "known_errors": ["Against 15 barriers of small molecules on Ru, Rh, Ir and NiAl, derived from measurements (three are those of functionals that match molecular beams, one of them RPBE), the mean absolute error was 0.41 eV (46% of the mean size) in rev-vdW-DF2, 0.50 (55%) in r²SCAN+rVV10, 0.35 (39%) in optB88-vdW and 0.16 (18%) in RPBE. On average rev-vdW-DF2 put the 7 from the gas 0.56 eV (77%) too low, the 5 splittings on the surface 0.29 eV (31%) too low and the 3 recombinations 0.28 eV (22%) too high. In rev-vdW-DF2, 29 differences between them of over 0.2 eV (0.87 on average) were 58% off, and 86% had the right sign. So rev-vdW-DF2 missed our pass mark (0.2 eV and 25%, with differences under 50% off and 85% right in sign). RPBE met it. Trends between faces are barely tested. No measured case had a halogen, a precursor or a large ligand, or was on Mo or a silicide.", "In all 26 whole reactions that were checked against tabulated enthalpies (of metal halides, carbonyls and RuO₄), all four methods put the way from the gaseous precursor to the film too far uphill, by a mean 1.6 to 1.9 eV a molecule (47% to 57% of the mean size). Their spread doesn't show this error, and how it's shared among the steps is unknown.", "That check is of clean faces. Among spectators only two values were checked, water's binding among O on Ru and CO's barrier to burning among O on Rh (with 0.44 of a layer, against the measured 0.5), and the mean absolute error was 0.18 eV (20% of the mean size) in rev-vdW-DF2, 0.33 (37%) in r²SCAN+rVV10, 0.18 (21%) in optB88-vdW and 0.27 (30%) in RPBE. These are too few for a pass.", "A lower arrangement may exist. A fragment that is no step's reactant has seldom had such a start.", "Of 161 random states and tops on covered faces, a search twice as long from another seed found one lower by over 0.1 eV for 29 (18%), by 1.12 eV at most, and only a higher one for 25. It found one for 1 of the 2 that had none.", "In 14 random cases with no spin in the narrower cells, VASP's r²SCAN+rVV10 gave the saddles' heights over their two ends within 0.008 eV of this program's on average (1.0% of their mean size), and 0.04 eV at worst."], "outcome": "The top is a saddle that was converged on DFT's forces, with a negative curvature along its mode. DFT relaxations from its two sides gave the structures before and after it. Those could stop at 0.05 eV/Å, so either may be a shelf and no true minimum.", "top_above_the_reactants_eV": {"covered": {"rev-vdW-DF2": 1.39, "r²SCAN+rVV10": 1.39, "optB88-vdW": 1.36, "RPBE": 1.65, "range": "0.29 eV, 20% of their mean size (0.03 eV without RPBE)"}, "clean": {"rev-vdW-DF2": 1.1, "r²SCAN+rVV10": 1.14, "optB88-vdW": 1.09, "RPBE": 1.41}}, "top_above_the_products_eV": {"covered": {"rev-vdW-DF2": 0.37, "r²SCAN+rVV10": 0.37, "optB88-vdW": 0.36, "RPBE": 0.38, "range": "0.02 eV, 5% of their mean size (0.01 eV without RPBE)"}, "clean": {"rev-vdW-DF2": 0.24, "r²SCAN+rVV10": 0.29, "optB88-vdW": 0.18, "RPBE": 0.16}}, "reaction_energy_eV": {"covered": {"rev-vdW-DF2": 1.01, "r²SCAN+rVV10": 1.03, "optB88-vdW": 1.0, "RPBE": 1.27, "range": "0.27 eV, 25% of their mean size (0.03 eV without RPBE)", "signs": "agree"}, "clean": {"rev-vdW-DF2": 0.87, "r²SCAN+rVV10": 0.85, "optB88-vdW": 0.91, "RPBE": 1.25}}, "rise_of_the_top_from_the_clean_face_eV": {"rev-vdW-DF2": 0.84, "r²SCAN+rVV10": 0.89, "optB88-vdW": 0.8, "RPBE": 0.79, "range": "0.10 eV, 12% of their mean size (0.09 eV without RPBE)", "signs": "agree"}, "rates": {"about": "By transition-state theory, at kT/h over the highest in free energy of the top and the two sides, with no tunnelling, diffusion or count of equivalent paths. Where two fragments meet, a constant is per site, and is to be multiplied by both coverages. The adsorbate's atoms vibrate harmonically on a rigid slab, with imaginary modes and those under 50 cm⁻¹ raised to that, which understates the entropy of what is loosely bound. They leave out the layer's own vibrations and the entropy of its arrangements.", "°C": [200, 300, 400], "forward": {"rev-vdW-DF2_zero_point_change_to_the_top_eV": -0.02, "rev-vdW-DF2_prefactor_over_the_top_at_300_°C_per_s": "3.7e+12", "log10_rate_constant_per_s": {"rev-vdW-DF2": [-2.0, 0.5, 2.3], "r²SCAN+rVV10": [-2.1, 0.5, 2.3], "optB88-vdW": [-1.8, 0.7, 2.5], "RPBE": [-4.8, -1.8, 0.4], "range": [3.0, 2.5, 2.1], "range_without_RPBE": [0.3, 0.2, 0.2]}}, "backward": {"rev-vdW-DF2_zero_point_change_to_the_top_eV": -0.01, "rev-vdW-DF2_prefactor_over_the_top_at_300_°C_per_s": "9.6e+12", "log10_rate_constant_per_s": {"rev-vdW-DF2": [9.1, 9.8, 10.3], "r²SCAN+rVV10": [9.2, 9.9, 10.4], "optB88-vdW": [9.3, 9.9, 10.4], "RPBE": [9.0, 9.8, 10.3], "range": [0.3, 0.1, 0.1], "range_without_RPBE": [0.2, 0.1, 0.1]}}}, "in_rev-vdW-DF2": {"apart": {"IrCl*": "Ir to 3 Ir; Ir to a spectator's N", "Ir*": "Ir to 3 Ir; Ir to a spectator's N", "Cl*": "Cl to 3 Ir"}, "along_the_path": {"before": {"eV_against_the_top_on_the_structures_mesh": -0.53, "parting_Ir1–Cl2_Å": 2.33, "bonded": "Ir to 3 Ir; Cl to 1 Ir"}, "top": {"eV_against_the_top_on_the_structures_mesh": 0.0, "parting_Ir1–Cl2_Å": 3.94, "bonded": "Ir to 3 Ir; Cl to 1 Ir"}, "after": {"eV_against_the_top_on_the_structures_mesh": -0.16, "parting_Ir1–Cl2_Å": 4.75, "bonded": "Ir to 3 Ir; Cl to 3 Ir"}}, "at_the_top": {"bonds_to_the_slab_Å": {"Ir1–Ir(s)": [2.48, 2.49, 2.49], "Cl2–Ir(s)": [2.37]}, "bader_charge_e": -0.38, "bader_charges_e": {"Ir1": 0.0, "Cl2": -0.38}, "work_function_eV": {"the_layer_alone": 5.93, "with_it": 5.61}, "wavenumbers_cm-1": "63i 40 74 81 167 263", "to_the_nearest_spectators_Å": ["Cl2–N(l) 4.11", "Ir1–N(l) 4.11", "Ir1–N(l) 4.14"], "structure_Å": "Ir1 0.00 0.00 1.89; Cl2 -0.04 3.93 2.20; Ir(s) 1.34 0.86 -0.01; Ir(s) -1.35 0.84 -0.02; Ir(s) -0.02 -1.62 0.01; Ir(s) -0.02 3.20 -0.05; N(l) -4.00 4.02 1.11; N(l) 3.98 -0.73 1.14; N(l) -4.01 -0.73 1.15"}}, "run_times": ["a search for a fragment's layers with the learned potential PET-MAD (116 atoms): 1,474 s on 16 vCPUs (AMD EPYC).", "anneals by molecular dynamics, and relaxations with a learned potential, and not DFT (100 atoms): 90 s on one shared H100.", "relaxations with a learned potential, and not DFT (100 atoms): 1 s on one shared H100.", "rev-vdW-DF2 relaxation of a slab in our DFT code, 4 runs (100 atoms): 60 to 94 s each on 16 vCPUs (AMD EPYC).", "rev-vdW-DF2 single point on a slab in our DFT code, with a search for lower electronic states, 3 runs (100 to 102 atoms): 98 to 608 s each on 16 vCPUs (AMD EPYC, Intel Xeon).", "a search for a fragment's poses with the learned potential PET-MAD (98 atoms): 146 s on 16 vCPUs (AMD EPYC).", "a search for a step's saddles with the learned potential PET-MAD, 2 runs (98 to 102 atoms): 763 to 2,146 s each on 16 vCPUs (AMD EPYC, Intel Xeon).", "a search for a fragment's poses among spectators with the learned potential PET-MAD (102 atoms): 236 s on 16 vCPUs (AMD EPYC).", "rev-vdW-DF2 search for a saddle and its ends in our DFT code, with the learned potential PET-MAD choosing the steps (102 atoms): 1,330 s on 16 vCPUs (Intel Xeon).", "r²SCAN+rVV10 single point on a slab in our DFT code, with a search for lower electronic states, 2 runs (100 to 102 atoms): 194 to 276 s each on 16 vCPUs (AMD EPYC).", "optB88-vdW single point on a slab in our DFT code, with a search for lower electronic states, 2 runs (100 to 102 atoms): 56 to 79 s each on 16 vCPUs (AMD EPYC).", "RPBE single point on a slab in our DFT code, with a search for lower electronic states, 2 runs (100 to 102 atoms): 50 to 61 s each on 16 vCPUs (AMD EPYC).", "rev-vdW-DF2 force constants of an adsorbate by finite differences in our DFT code (102 atoms): 415 s on 16 vCPUs (Intel Xeon)."]}